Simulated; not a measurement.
{"formula": "K4TiO4", "space_group": "P-1", "property": "Bader charges", "method": {"name": "r²SCAN, with Bader's analysis of the density", "program": "our DFT code", "known_error": "In our tests on over 100 crystals, our DFT code's and VASP's mean charges of an element differed by 0.01 e in the median, and by about 0.3 e at most, in perchlorates, where our DFT code's match a calculation with all the electrons."}, "notes": ["A Bader charge is not an oxidation state: in a salt it's usually smaller, and in an alloy it also counts how the atoms share the space.", "Our own script averages the atoms' charges, and gives any maximum of the density on a bond between two like atoms of a non-metal or metalloid to those atoms.", "The remaining notes are on the crystal's structure and ground state.", "In a wide-gap oxide of Ti, V, Nb, Ta, Mo or W, the gap in r²SCAN is typically 0 to 15% below the measured edge of absorption, by our tests."], "caution": "The crystal's structure or ground state is in some doubt; see the notes after the results.", "structure": {"cell": {"a": 6.372, "b": 6.436, "c": 9.471, "alpha": 72.39, "beta": 79.99, "gamma": 66.83}, "sites": [["K", "2i", 0.2198, 0.4632, 0.1217], ["K", "2i", 0.2479, 0.2679, 0.5329], ["K", "2i", 0.2488, 0.9202, 0.3403], ["K", "2i", 0.2782, 0.009, 0.9399], ["Ti", "2i", 0.271, 0.6561, 0.7473], ["O", "2i", 0.0462, 0.7887, 0.8769], ["O", "2i", 0.1224, 0.6688, 0.5945], ["O", "2i", 0.4453, 0.3564, 0.8433], ["O", "2i", 0.4522, 0.833, 0.69]], "relaxed_in": "r²SCAN", "starting_structure": "a calculated one from the Materials Project"}, "values": {"mean_charges_e": {"K": 0.82, "Ti": 2.15, "O": -1.36}, "mean_basin_volumes_Å3": {"K": 20.3, "Ti": 8.6, "O": 19.5}}, "ground_state": {"method": "r²SCAN", "program": "our DFT code", "energy_above_hull_meV_per_atom": 0, "magnetic_order": "none"}, "notes_on_the_results": {"notes": ["The remaining notes are on the crystal's structure and ground state.", "Learned potentials relaxed some other structures of this formula and put them higher, and DFT didn't calculate them, so one may still be lower."]}, "run_times": {"this_property": ["Our DFT code, r²SCAN single point with Bader charges (18 atoms, 126 k-points): 20 s on 16 vCPUs (Intel Xeon)."]}}